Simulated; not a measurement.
{"formula": "LaFeCuSi2", "space_group": "I-4m2", "property": "orbital make-up of the electronic states", "method": {"name": "r²SCAN, with Löwdin's projections of the states", "program": "our DFT code", "known_error": "In our tests on 61 crystals, our DFT code and VASP agreed within 0.05 eV on a centre and 1 point on a share nine times in ten, but another choice of orbitals often changes a share by 10 to 60% of itself, and typically moves a centre by 0.1 eV, or by 0.3 for an early metal's d and 0.7 for a metal's p."}, "notes": ["Our DFT code projects the states on free atoms' orbitals, made orthogonal by Löwdin's method, and our own script averages over energy, so counts and shares are approximate.", "A shell's centre is the mean energy of the middle 80% of its filled states, over all its element's atoms, and its marks are the means around their 10% and 90% points. Its count includes its share of the bonds, so a formally empty shell has one too.", "Energies are from the Fermi level, and states are counted down to −12 eV, or −17 for La 5d and Si 3p. A shell may have gaps between its marks, so its centre is a mean and needn't be a level. Weight in a distant band can pull a mark far out, and the centre too.", "Densities of states are of both spins, and are converged to about 5%, except beside narrow peaks and in dips. Those at the Fermi level are averaged over about 0.1 eV, so beside a steep edge they take in its tail.", "The rest of the states lies in shells that aren't named, such as most elements' outer s, or in no orbital, as between the atoms. Most metals' empty p shells aren't projected on, so their neighbours' counts and shares take in part of that weight.", "The d shell of La is wide enough to take in part of the neighbours' states, so its weight in the filled states and at the Fermi level can be too high.", "The f shell of La is empty in the free atom, so its count is mixed in from other states, and its weight in the filled states and at the Fermi level depends much on the projection.", "The remaining notes are on the crystal's structure and ground state.", "r²SCAN puts the magnetic metals Cr, Fe and Co too low in energy beside many of their compounds, so one that has been made can seem unstable, most of all where that element is among its competing phases.", "r²SCAN can give a metal moments that are too large, or that the real one lacks, and can choose the wrong order."], "structure": {"cell": {"a": 4.152, "c": 9.943}, "sites": [["La", "2a", 0, 0, 0], ["Fe", "2c", 0, 0.5, 0.25], ["Cu", "2d", 0, 0.5, 0.75], ["Si", "4e", 0, 0, 0.3712]], "relaxed_in": "r²SCAN", "starting_structure": "a calculated one from the Open Quantum Materials Database"}, "values": {"filled_shells": {"La 5d": {"electrons_per_atom": 2.4, "centre_eV": -2.72, "lower_mark_eV": -8.0, "upper_mark_eV": -0.4}, "La 4f": {"electrons_per_atom": 0.2, "centre_eV": -2.07, "lower_mark_eV": -5.6, "upper_mark_eV": -0.3}, "Fe 3d": {"electrons_per_atom": 6.8, "centre_eV": -2.39, "lower_mark_eV": -4.1, "upper_mark_eV": -0.5}, "Cu 3d": {"electrons_per_atom": 9.7, "centre_eV": -3.68, "lower_mark_eV": -4.5, "upper_mark_eV": -2.4}, "Si 3p": {"electrons_per_atom": 3.1, "centre_eV": -3.14, "lower_mark_eV": -6.5, "upper_mark_eV": -0.9}}, "states_at_the_fermi_level_per_eV_per_atom": 0.46, "mean_states_per_eV_per_atom_in_ranges_from_the_fermi_level": {"−1.5 to 0 eV": 0.65, "−0.3 to 0 eV": 0.48, "0 to 0.3 eV": 0.4, "0 to 1.5 eV": 0.43}, "shares_at_the_fermi_level_percent": {"Fe 3d": 42, "La 5d": 25, "Si 3p": 15, "Cu 3d": 4, "La 4f": 3, "the rest": 11}, "states_at_the_fermi_level_per_eV_per_atom_of_its_element": {"La 5d": 0.57, "La 4f": 0.073, "Fe 3d": 0.98, "Cu 3d": 0.084, "Si 3p": 0.18}}, "ground_state": {"method": "r²SCAN", "program": "our DFT code", "energy_above_hull_meV_per_atom": 51, "magnetic_order": "antiferromagnetic"}, "notes_on_the_results": {"notes": ["Within 1.5 eV of the Fermi level the density of states, per eV and atom and averaged over about 0.1 eV, is highest (0.78) at −1.00 eV. Within 1.5 eV of the Fermi level it is lowest (0.23) at +1.30 eV."]}, "run_times": {"this_property": ["Our DFT code, r²SCAN single point with density of states (10 atoms, 294 k-points, 1,859-point k-mesh for the density of states, spin-polarised): 99 s on 16 vCPUs (AMD EPYC)."]}}